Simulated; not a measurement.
{"step": "N–H → bare N + H on a nearby anion", "site": "a dangling bond on N, backed by two Si", "place": "4.6 Å into the amorphous Si₄O₅N₂ from interface 2, Si(001) under Si₄O₅N₂", "stack": "Si₄O₅N₂ on Si(001)", "series": ["the step X–H → bare X + H on a nearby anion (X is the site's own atom), at the dangling bonds in a stack of Si₄O₅N₂ on Si(001)"], "model": "The clean cell has 236 atoms and is 11.5 × 11.5 Å in the plane. It repeats 18 Å of Si and 11 Å of amorphous Si₄O₅N₂, with no vacuum. In the plane the Si has r²SCAN's lattice constant (a = 5.444 Å). The film is one small, fully bonded network of about 2.4 g/cm³, which stands in for the glass. The channel's atoms with one, two and three bonds to O or N number 4, 4 and 1 at interface 1, and 4, 5 and 3 at interface 2. The cell is one of 48 networks that were annealed by switching bonds under a model of springs, with six H atoms on chosen sorts of site. The learned potential PET-MAD relaxed the lowest, and r²SCAN chose among eight for a low energy, a clean gap, a small field in the channel and a usual density. The cell was aged until 47 anneals and pushes with PET-MAD proposed nothing that r²SCAN put 0.01 eV lower. r²SCAN then relaxed its atoms and its period. A real interface has many local structures, and this is only one.", "method": "Plane-wave PAW DFT in our DFT code, with waves that fade out about a cutoff of 510 eV and end at 561, the one k-point (¼, ¼, ¼) and 0.01 eV of Gaussian smearing. A model of springs sketched routes for this step, with its possible partners and the sides from which they meet. A learned potential followed those, and proposed 4 routes. The meta-GGA r²SCAN took a single point at each one's top, and relaxed the ends of each, with all atoms free in a fixed lattice. It ran a climbing-image nudged elastic band of five inner images on 2 of them, and the one with about the lowest top is given, with a preference for the named bonds and for low ends. The screened hybrid HSE06 then relaxed that route's ends and band again. The values in the double range-separated hybrid HISS are single points on HSE06's structures. The values in the GGA RPBE are single points on r²SCAN's structures. The periodic images of each stage's fitted dipole are removed by this study's own model of layered dielectrics. Every functional's start, top and end were solved with a search for lower electronic states. This is one step at one site of one model, and another mechanism can be lower. The energies have no vibrations, tunnelling or temperature.", "known_errors": "Against 10 measured activation energies of H₂'s reaction with dangling bonds and of the H's loss, with zero-point terms, HSE06 was 0.35 eV off on average (16% of their size). That missed our marks, but beat predicting no change between like cases. The others' mean misses were: HISS 0.36 eV (17%), r²SCAN 0.39 eV (18%). At the Si and Ge of a channel, its barriers counted from H₂ in the gas were on average 0.33 eV too low (21%), and its energies to free an H atom 0.48 eV too high (18%). Some of the measured barriers count from H₂ dissolved in the oxide, which could move that first error by 0.1 eV (6%) either way. Those are all in Si, SiGe, SiC or SiO₂, and no other material's, passivant's or step's energy was checked. In 162 cases drawn at random, a wider search from another seed found a top over 0.1 eV lower in r²SCAN for 11, by up to 1.05 eV (65% of its barrier). In 124 cases, VASP's r²SCAN barrier on the same structures differed by 0.01 eV on average (0.9%).", "conventions": "The reaction energy is the end's less the start's. Each is this route's own local minimum, with the reactants or the products side by side, and their lowest form can lie well under it. Atoms keep their numbers in the clean stack, but for added ones and the site's own H, which follow those, and z runs across the layers. Each near atom is given in one periodic image, so a bond may cross the cell's edge. An IAO charge is an atom's charge in our DFT code's intrinsic atomic orbitals.", "bonds_in_HSE06": {"broken": ["N143–H237"], "formed": ["O235–H237"]}, "barrier_eV": {"HSE06": 2.73, "HISS": 2.9, "r²SCAN": 2.7, "RPBE": 2.62}, "reverse_barrier_eV": {"HSE06": 0.54, "HISS": 0.6, "r²SCAN": 0.54, "RPBE": 0.51}, "reaction_energy_eV": {"HSE06": 2.19, "HISS": 2.3, "r²SCAN": 2.16, "RPBE": 2.1}, "agreement_of_the_functionals": {"spread_of_the_barrier": "0.28 eV, or 10% of HSE06's barrier", "all_give_the_reaction_energy_one_sign": true}, "paths": {"HSE06": {"distance_along_it_angstrom": [0.0, 0.83, 1.44, 2.28, 2.92, 3.7, 4.39], "uncorrected_energy_eV": [0.0, 0.09, 0.32, 1.06, 2.73, 2.25, 2.19], "lengths_angstrom": {"N143–H237": [1.01, 1.02, 1.03, 1.04, 1.57, 2.53, 2.9], "O235–H237": [3.35, 2.87, 2.48, 1.85, 1.13, 0.97, 0.97]}}, "r²SCAN": {"distance_along_it_angstrom": [0.0, 0.8, 1.43, 2.22, 2.89, 3.63, 4.33], "uncorrected_energy_eV": [0.0, 0.08, 0.33, 1.04, 2.7, 2.22, 2.16], "lengths_angstrom": {"N143–H237": [1.01, 1.02, 1.03, 1.04, 1.59, 2.51, 2.9], "O235–H237": [3.33, 2.87, 2.46, 1.88, 1.14, 0.98, 0.98]}}}, "hydrogen's_vibrations_in_r²SCAN": {"moving_atoms_with_all_others_held": ["H237"], "harmonic_modes_per_cm": {"start": [278, 1075, 3440], "top": ["1115i", 934, 1953], "end": [458, 1121, 3453]}, "zero_point_energy_to_add_eV": {"barrier": {"H": -0.118, "D": -0.084}, "reverse_barrier": {"H": -0.133, "D": -0.094}, "reaction_energy": {"H": 0.015, "D": 0.01}}}, "rates": {"about": "Estimates as (kT/h) exp(−barrier/kT), with any zero-point term above, and with no entropy or tunnelling. They are for atoms that already lie as at that end, so the supply of a reactant isn't in them. A barrier under 0.15 eV has none, nor has a path with no top between its ends, or an end that is held or that lies over a dip. The isotope ratio is from the harmonic partition functions of the modes above. An error of 0.1 eV is a factor of 18 at 125 °C, and of 6 at 400 °C.", "forward at 125 °C": {"log10_per_second": {"HSE06": -20.1, "HISS": -22.3, "r²SCAN": -19.8, "RPBE": -18.8}, "spread_in_decades": 3.5, "rate_over_that_with_D_for_every_moving_H": 3.3}, "forward at 400 °C": {"log10_per_second": {"HSE06": -6.4, "HISS": -7.7, "r²SCAN": -6.2, "RPBE": -5.6}, "spread_in_decades": 2.1, "rate_over_that_with_D_for_every_moving_H": 2.2}, "reverse at 125 °C": {"log10_per_second": {"HSE06": 7.8, "HISS": 7.0, "r²SCAN": 7.8, "RPBE": 8.1}, "spread_in_decades": 1.1, "rate_over_that_with_D_for_every_moving_H": 3.5}, "reverse at 400 °C": {"log10_per_second": {"HSE06": 10.1, "HISS": 9.7, "r²SCAN": 10.1, "RPBE": 10.3}, "spread_in_decades": 0.6, "rate_over_that_with_D_for_every_moving_H": 2.3}}, "electrons_in_HSE06": {"gap of Si, eV": 1.13, "start": {"iao_charges": {"H237": 0.34, "N143": -1.07, "O235": -0.9}}, "top": {"iao_charges": {"H237": 0.4, "N143": -1.18, "O235": -0.8}, "localised orbitals over the valence edge of Si": [{"eV": -2.51, "spin": "both", "filling": 1.0, "largest_shares": {"N143": 0.2, "O208": 0.04, "N123": 0.03, "N145": 0.03}}]}, "end": {"iao_charges": {"H237": 0.43, "N143": -1.18, "O235": -0.73}, "localised orbitals over the valence edge of Si": [{"eV": -1.97, "spin": "both", "filling": 1.0, "largest_shares": {"N143": 0.27, "N133": 0.06}}, {"eV": -1.75, "spin": "both", "filling": 1.0, "largest_shares": {"N143": 0.49}}]}}, "ends_in_HSE06": {"start": [{"atom": "H237", "bonds_angstrom": {"N143": 1.01}}, {"atom": "N143", "bonds_angstrom": {"H237": 1.01, "Si173": 1.713, "Si159": 1.726}, "bond_angles_degrees": [115.8, 118.2, 123.4]}, {"atom": "O235", "bonds_angstrom": {"Si151": 1.622, "Si173": 1.63}, "bond_angles_degrees": [137.3]}], "end": [{"atom": "H237", "bonds_angstrom": {"O235": 0.973}}, {"atom": "N143", "bonds_angstrom": {"Si173": 1.607, "Si159": 1.653}, "bond_angles_degrees": [126.0]}, {"atom": "O235", "bonds_angstrom": {"H237": 0.973, "Si151": 1.731, "Si173": 1.823}, "bond_angles_degrees": [111.8, 114.1, 132.9]}]}, "near_atoms_in_HSE06_angstrom": {"start": {"H237": [2.14, -0.29, -1.12], "O235": [-1.03, 0.51, -0.39], "N143": [1.73, 0.43, -0.53], "Si173": [0.29, 1.14, -1.12], "N133": [0.88, 0.21, 2.16], "Si159": [2.23, 0.51, 1.12], "O210": [0.35, -2.27, 1.15], "Si151": [-2.28, 1.06, 0.48], "O192": [-0.51, -2.6, -1.27], "N123": [-1.79, 1.13, 2.1], "O204": [0.13, 2.72, -0.76], "Si172": [-0.2, 1.47, 2.58], "N135": [0.09, 0.85, -2.81], "O227": [-2.02, -0.88, -2.63], "N145": [-3.55, -0.08, 0.33], "Si179": [-1.65, 0.62, -3.11], "O208": [2.69, 2.03, 1.38], "H146": [-3.59, -0.66, -0.49], "O228": [3.36, -0.57, 1.55], "O196": [-2.58, 1.65, -2.28], "Si154": [-1.41, -2.36, -2.57], "N124": [-2.84, 2.72, 0.08], "Si176": [1.33, 0.68, -4.02], "O191": [2.21, -0.73, -3.88]}, "top, those over 0.1 Å from the start": {"H237": [0.0, 0.0, 0.0], "N143": [1.47, 0.39, -0.41], "Si173": [0.37, 1.3, -1.22], "N133": [0.89, 0.18, 2.26], "O204": [0.01, 2.84, -0.88], "N135": [0.09, 0.93, -2.87]}, "end, those over 0.1 Å from the start": {"H237": [-0.93, -0.53, -0.32], "Si173": [0.46, 1.19, -1.15], "O192": [-0.58, -2.51, -1.19], "O204": [-0.05, 2.7, -0.75], "H146": [-3.67, -0.54, -0.58]}}, "other_routes_in_r²SCAN": ["Its top lies 0.02 eV over the given one's."], "run_times": ["r²SCAN relaxation in our DFT code (236 atoms): 60 s on 16 vCPUs (AMD EPYC).", "r²SCAN single point with a search for lower states in our DFT code, 4 runs (236 atoms): 90 to 193 s each on 16 vCPUs (AMD EPYC, Intel Xeon).", "sketches of the reaction's routes from a model of springs: 4 s on 2 vCPUs (AMD EPYC).", "searches for saddles and their ends with a learned potential, and not DFT (236 atoms): 18 s on one shared H100.", "r²SCAN single point in our DFT code, 4 runs (236 atoms): 69 to 132 s each on 16 vCPUs (AMD EPYC, Intel Xeon).", "r²SCAN relaxation of a reaction's end in our DFT code, 8 runs (236 atoms): 60 to 226 s each on 16 vCPUs (AMD EPYC, Intel Xeon).", "r²SCAN elastic band in our DFT code, 2 runs (236 atoms): 488 to 526 s each on 16 vCPUs (AMD EPYC).", "HSE06 relaxation in our DFT code (236 atoms): 245 s on 16 vCPUs (AMD EPYC).", "HSE06 single point with a search for lower states in our DFT code (236 atoms): 29 s on one H200.", "HSE06 relaxation of a reaction's end in our DFT code, 2 runs (236 atoms): 185 to 839 s each on 16 vCPUs (AMD EPYC, Intel Xeon).", "HSE06 elastic band in our DFT code (236 atoms): 2,081 s on 32 vCPUs (Intel Xeon).", "HSE06 single point with a search for lower states in our DFT code, 3 runs (236 atoms): 31 to 42 s each on one H100.", "HISS single point with a search for lower states in our DFT code, 3 runs (236 atoms): 46 to 55 s each on one H100.", "HISS single point with a search for lower states in our DFT code (236 atoms): 48 s on one H200.", "RPBE single point with a search for lower states in our DFT code, 4 runs (236 atoms): 75 to 309 s each on 16 vCPUs (AMD EPYC, Intel Xeon).", "r²SCAN displacements of hydrogen in our DFT code, 3 runs (236 atoms): 101 to 282 s each on 16 vCPUs (AMD EPYC)."]}